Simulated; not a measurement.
{"formula": "MgCuAu6", "space_group": "P4/mmm", "property": "Bader charges", "method": {"name": "r²SCAN, with Bader's analysis of the density", "program": "our DFT code", "known_error": "In our tests on over 100 crystals, our DFT code's and VASP's mean charges of an element differed by 0.01 e in the median, and by about 0.3 e at most, in perchlorates, where our DFT code's match a calculation with all the electrons."}, "notes": ["A Bader charge is not an oxidation state: in a salt it's usually smaller, and in an alloy it also counts how the atoms share the space.", "Our own script averages the atoms' charges, and gives any maximum of the density on a bond between two like atoms of a non-metal or metalloid to those atoms.", "Electrons between the atoms, as in an electride, count as an atom's unless the density has a maximum there.", "The values leave out spin–orbit coupling."], "values": {"mean_charges_e": {"Mg": 1.65, "Cu": 0.4, "Au": -0.34}, "mean_basin_volumes_Å3": {"Mg": 5.5, "Cu": 11.8, "Au": 19.4}}, "structure": {"cell": {"a": 5.755, "c": 4.029}, "sites": [["Mg", "1a", 0, 0, 0], ["Cu", "1c", 0.5, 0.5, 0], ["Au", "2f", 0, 0.5, 0], ["Au", "4k", 0.2527, 0.2527, 0.5]], "relaxed_in": "r²SCAN", "starting_structure": "a calculated one from the Alexandria database"}, "ground_state": {"method": "r²SCAN", "program": "our DFT code", "energy_above_hull_meV_per_atom": 19, "magnetic_order": "none"}, "run_times": {"this_property": ["Our DFT code, r²SCAN single point with Bader charges (8 atoms, 648 k-points): 16 s on 4 vCPUs (AMD EPYC)."]}}